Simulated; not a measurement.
{"material": "amorphous SiO₂/largely crystalline HfO₂ with an oxide layer of 75% Tc and 25% B", "family": "dipole layers between amorphous silica and largely crystalline hafnia", "design": {"dopant": "B", "codopant": "Tc", "share": 75}, "added_cations_1e14_per_cm2": {"B": 1.81, "Tc": 5.44}, "method": "Learned potentials made this structure. NEP89 quenched the two films, and PET-MAD relaxed them, and then, with every mass set to 25 u, melted the middle of the stack at 5000 K, held it at 3200 K for 4.5 ps, cooled it to 1400 K in 9 ps and then to 100 K, and relaxed it. r²SCAN at 500 eV (PAW, Γ point, dipole correction) then relaxed it for up to 12 steps, towards 0.12 eV/Å. Atoms tagged 0 stayed where the potentials put them, and those tagged 2 moved as one body. The undoped stacks' and crystalline oxides' values were calculated beforehand in the DFT code, with the same PAW files. A threshold shift is the vacuum step of a blank, which is the same stack with a layer of HfO₂, less this stack's. In trials with Tc alone, no chain of bonds joined the silica to the hafnia in 8 of 11 cells. The shift of such a cell is that of two separate faces with the oxide between them, and not of a bonded gate stack.", "check_against_measurements": "This method missed its check: for six elements, differences between mean shifts were 0.32 V off, where 0.25 was allowed and predicting no change gives 0.44. That supports a large change's direction, and not its size. The other quantities are unchecked. No measured shift was compared for B. No measured shift was compared for Tc.", "limits": "There is no silicon channel, gate metal or fixed charge, and the layer was put at the interface by hand. The potentials have no explicit long-range electrostatics. PET-MAD's energies favour large dipoles more than r²SCAN's do, so it probably exaggerates differences between layers. The slab's free faces can set its gap. The melt's height is fixed by an assumed volume for each oxide, which the added thickness mostly repeats.", "note": "This is one small glass. Its step scatters from glass to glass by 0.6 to 1.2 V, depending on the layer, so only the mean of many is a prediction. A state's shares are as the DFT code divides it among the atoms, and another division would give other shares.", "zero_of_the_shifts": "The blank only adds HfO₂ to HfO₂, which should shift nothing, yet its vacuum step lies 0.26 ± 0.05 V from that of the stack with no layer, for an unknown cause. So the zero of these shifts is unsure by about that much, and those from the blank were mostly more negative than the measured ones.", "r2SCAN": {"vacuum_step_hafnia_less_silica_eV": 0.235, "slab_gap_eV": 0.999, "highest_filled_state_shares": {"O": 0.95, "Si": 0.0, "Hf": 0.05, "Tc": 0.0, "B": 0.0}, "lowest_empty_state_shares": {"O": 0.49, "Si": 0.0, "Hf": 0.01, "Tc": 0.48, "B": 0.01}, "threshold_shift_V": -2.096, "largest_force_left_eV_per_angstrom": 0.35, "dopants": {"B": {"effective_coordination_number": 2.95, "oxygen_bond_angstrom": 1.357, "share_of_its_oxygens_on_Si": 0.33, "share_of_its_oxygens_on_Hf": 0.33}, "Tc": {"effective_coordination_number": 3.88, "oxygen_bond_angstrom": 1.71, "share_of_its_oxygens_on_Si": 0.0, "share_of_its_oxygens_on_Hf": 0.38}}, "Si_O_Si_bridges": 47, "oxygens_on_one_Si": 2, "O_O_bonds": 0}, "structure_from_the_learned_potentials": {"cell_angstrom": [10.5, 10.5, 31.0], "elements": "O O O O Si O Si O O O O O Si O O Si Si Si O Si Si O O O Si O Si O O Si O O O Si O O O O O Si Si O O Si O O O O O Si Si O O O O O O Si Si O Si O O O Si Si O O Si O O Si O Hf Hf O O O O O O O O O O O O Hf O O Hf Hf O O O Hf Hf O O Hf O Hf Hf O Hf Hf Hf Hf O O Hf O Hf O O O O O O O O O O Hf O O O O Hf Hf Hf Hf O O O O Hf O Hf O O Hf O O O O O O O O Tc O Tc O B O O O B Tc O O O O O O O O Tc Tc Tc O O O O O", "tags": "01001111001000010100011011110001001000001110110010001011111100011010110121211222221112211222122211121112112111222212111121112122211212222221211111111111111111111111111111111111", "positions_angstrom": [[7.958, 3.794, 7.388], [6.098, 8.351, 9.75], [5.118, 6.359, 5.088], [9.864, 5.05, 5.837], [2.881, 9.738, 9.31], [0.844, 2.936, 9.538], [3.383, 4.256, 10.609], [6.191, 9.811, 11.816], [9.252, 0.925, 7.539], [0.346, 1.408, 5.406], [4.831, 4.111, 11.271], [6.62, 9.999, 7.402], [1.799, 3.466, 8.35], [5.679, 4.941, 7.176], [5.818, 0.955, 5.229], [0.521, 8.161, 11.733], [1.825, 1.175, 6.084], [5.977, 8.256, 11.385], [1.164, 7.209, 6.294], [4.845, 2.131, 5.779], [5.746, 4.946, 5.544], [6.463, 3.446, 9.418], [6.347, 1.865, 11.544], [1.703, 10.051, 6.089], [1.6, 2.005, 10.647], [4.628, 7.548, 11.945], [8.541, 6.754, 11.83], [9.02, 5.402, 12.63], [5.318, 7.782, 7.417], [0.31, 5.913, 6.868], [3.46, 8.271, 5.743], [2.589, 3.061, 11.383], [8.858, 8.914, 8.568], [5.643, 9.071, 8.351], [2.992, 8.646, 10.472], [2.117, 8.838, 8.168], [7.311, 4.863, 5.079], [4.976, 3.59, 5.027], [1.847, 2.175, 7.372], [2.095, 8.552, 6.569], [9.535, 7.535, 9.166], [0.6, 9.731, 12.058], [7.512, 0.429, 9.679], [9.296, 1.217, 5.91], [9.641, 7.751, 12.44], [3.238, 3.863, 9.022], [4.357, 10.012, 8.669], [9.771, 6.56, 7.894], [8.607, 6.68, 10.2], [6.4, 3.652, 7.86], [5.002, 7.804, 5.817], [8.697, 2.614, 5.333], [0.33, 7.88, 10.116], [8.28, 0.032, 5.36], [0.482, 1.702, 11.776], [10.056, 0.261, 9.894], [2.988, 5.822, 10.74], [8.862, 0.022, 8.829], [7.155, 0.49, 11.275], [1.828, 7.425, 12.337], [6.719, 10.214, 5.764], [3.318, 1.574, 5.506], [5.481, 2.404, 7.289], [6.778, 5.98, 15.892], [10.111, 0.367, 11.511], [8.514, 4.124, 5.891], [2.317, 0.666, 9.946], [6.064, 8.851, 5.14], [6.201, 3.362, 10.979], [7.079, 7.334, 12.128], [1.253, 4.799, 7.601], [3.136, 7.315, 11.378], [6.318, 2.393, 24.149], [9.222, 9.382, 21.818], [7.783, 2.391, 25.542], [0.316, 9.485, 20.479], [2.122, 2.764, 21.014], [1.065, 5.894, 24.152], [1.066, 9.398, 24.149], [1.068, 2.397, 24.159], [9.041, 9.407, 23.951], [3.829, 7.647, 25.908], [8.036, 0.499, 21.004], [5.28, 9.637, 19.96], [4.95, 7.29, 17.486], [6.635, 4.139, 25.971], [3.792, 9.408, 23.952], [1.229, 0.8, 20.894], [3.033, 0.049, 20.15], [3.828, 4.145, 25.918], [5.205, 7.642, 24.442], [7.788, 5.89, 25.54], [4.63, 2.363, 19.962], [1.39, 7.646, 25.961], [9.044, 2.394, 23.959], [5.199, 0.644, 24.441], [4.356, 0.666, 18.781], [4.705, 5.613, 20.076], [5.126, 0.695, 22.313], [10.449, 0.647, 24.444], [3.84, 1.787, 17.067], [7.289, 2.219, 16.983], [4.015, 9.533, 21.768], [6.641, 7.642, 25.967], [5.866, 4.03, 19.866], [7.18, 9.838, 19.506], [7.788, 9.395, 25.538], [3.858, 2.237, 21.909], [10.223, 0.699, 22.353], [3.514, 1.866, 14.25], [2.538, 5.894, 25.538], [6.315, 9.393, 24.152], [2.536, 2.395, 25.546], [9.075, 4.146, 25.915], [0.68, 3.674, 14.171], [1.384, 0.644, 25.97], [10.185, 2.294, 20.277], [4.685, 4.113, 22.225], [7.392, 3.447, 21.006], [10.339, 7.705, 22.287], [9.075, 0.643, 25.916], [1.935, 5.644, 21.183], [8.149, 8.418, 20.495], [0.975, 7.498, 20.664], [6.632, 0.644, 25.967], [0.508, 9.749, 16.987], [3.826, 0.647, 25.914], [1.387, 4.148, 25.973], [10.453, 7.646, 24.439], [8.782, 2.33, 21.784], [3.898, 6.115, 21.751], [10.452, 4.143, 24.447], [9.098, 7.091, 17.547], [9.042, 5.896, 23.955], [9.08, 7.648, 25.908], [3.795, 5.891, 23.955], [2.537, 9.398, 25.536], [3.793, 2.399, 23.96], [5.2, 4.14, 24.446], [10.123, 3.93, 22.278], [6.316, 5.89, 24.156], [0.723, 4.136, 20.695], [5.023, 7.722, 22.313], [9.148, 1.742, 17.944], [5.94, 2.702, 15.39], [3.283, 9.705, 17.527], [8.587, 0.392, 12.056], [2.738, 7.982, 21.338], [7.464, 0.455, 16.008], [2.521, 0.578, 22.394], [1.83, 8.742, 17.248], [2.002, 7.816, 15.87], [0.317, 2.284, 17.982], [7.59, 9.223, 17.661], [7.233, 9.707, 16.444], [0.873, 3.847, 18.546], [7.269, 4.333, 11.661], [4.477, 7.021, 14.802], [8.364, 4.252, 12.415], [5.666, 7.254, 15.96], [10.229, 1.034, 14.305], [7.228, 5.903, 19.296], [3.557, 4.206, 15.63], [8.749, 3.063, 15.614], [8.766, 3.03, 12.9], [10.121, 5.887, 19.912], [6.481, 8.865, 15.594], [0.774, 2.301, 16.36], [4.189, 2.657, 15.565], [9.857, 2.663, 14.316], [8.806, 5.869, 18.645], [1.392, 1.134, 18.678], [8.909, 4.397, 17.814], [6.31, 3.598, 18.022], [6.336, 0.948, 18.355], [1.472, 7.681, 18.617]]}, "structure_after_r2SCAN": {"cell_angstrom": [10.5, 10.5, 31.0], "elements": "O O O O Si O Si O O O O O Si O O Si Si Si O Si Si O O O Si O Si O O Si O O O Si O O O O O Si Si O O Si O O O O O Si Si O O O O O O Si Si O Si O O O Si Si O O Si O O Si O Hf Hf O O O O O O O O O O O O Hf O O Hf Hf O O O Hf Hf O O Hf O Hf Hf O Hf Hf Hf Hf O O Hf O Hf O O O O O O O O O O Hf O O O O Hf Hf Hf Hf O O O O Hf O Hf O O Hf O O O O O O O O Tc O Tc O B O O O B Tc O O O O O O O O Tc Tc Tc O O O O O", "tags": "01001111001000010100011011110001001000001110110010001011111100011010110121211222221112211222122211121112112111222212111121112122211212222221211111111111111111111111111111111111", "positions_angstrom": [[7.958, 3.794, 7.388], [6.066, 8.349, 9.761], [5.118, 6.359, 5.088], [9.864, 5.05, 5.837], [2.88, 9.741, 9.311], [0.871, 2.941, 9.556], [3.428, 4.277, 10.602], [6.295, 9.74, 11.868], [9.252, 0.925, 7.539], [0.346, 1.408, 5.406], [4.904, 4.181, 11.225], [6.62, 9.999, 7.402], [1.799, 3.466, 8.35], [5.679, 4.941, 7.176], [5.818, 0.955, 5.229], [0.466, 8.199, 11.738], [1.825, 1.175, 6.084], [5.96, 8.221, 11.398], [1.164, 7.209, 6.294], [4.845, 2.131, 5.779], [5.746, 4.946, 5.544], [6.516, 3.453, 9.42], [6.183, 1.779, 11.463], [1.703, 10.051, 6.089], [1.638, 2.014, 10.666], [4.584, 7.589, 11.984], [8.515, 6.713, 11.815], [8.977, 5.406, 12.683], [5.318, 7.782, 7.417], [0.31, 5.913, 6.868], [3.46, 8.271, 5.743], [2.668, 3.055, 11.37], [8.858, 8.914, 8.568], [5.643, 9.071, 8.351], [2.977, 8.65, 10.47], [2.117, 8.838, 8.168], [7.311, 4.863, 5.079], [4.976, 3.59, 5.027], [1.847, 2.175, 7.372], [2.095, 8.552, 6.569], [9.529, 7.532, 9.168], [0.515, 9.762, 12.101], [7.505, 0.394, 9.688], [9.296, 1.217, 5.91], [9.572, 7.765, 12.405], [3.241, 3.885, 9.014], [4.357, 10.012, 8.669], [9.771, 6.56, 7.894], [8.626, 6.638, 10.189], [6.4, 3.652, 7.86], [5.002, 7.804, 5.817], [8.697, 2.614, 5.333], [0.309, 7.92, 10.118], [8.28, 0.032, 5.36], [0.521, 1.736, 11.802], [10.04, 0.292, 9.916], [2.989, 5.832, 10.764], [8.863, 0.023, 8.84], [7.136, 0.487, 11.282], [1.778, 7.454, 12.326], [6.719, 10.214, 5.764], [3.318, 1.574, 5.506], [5.481, 2.404, 7.289], [7.91, 6.025, 16.494], [10.092, 0.446, 11.532], [8.514, 4.124, 5.891], [2.318, 0.665, 9.946], [6.064, 8.851, 5.14], [6.221, 3.314, 10.977], [7.019, 7.204, 12.069], [1.253, 4.799, 7.601], [3.105, 7.333, 11.394], [6.771, 2.642, 25.168], [9.672, 9.613, 22.839], [8.236, 2.64, 26.561], [0.734, 9.704, 21.47], [2.604, 2.972, 21.95], [1.518, 6.143, 25.171], [1.518, 9.647, 25.168], [1.521, 2.646, 25.178], [9.494, 9.656, 24.97], [4.282, 7.896, 26.927], [8.52, 0.768, 21.98], [5.738, 9.942, 21.039], [5.886, 7.175, 17.965], [7.088, 4.388, 26.99], [4.245, 9.657, 24.972], [1.656, 1.032, 21.86], [3.41, 0.24, 21.068], [4.28, 4.394, 26.938], [5.658, 7.891, 25.462], [8.24, 6.14, 26.56], [5.154, 2.605, 21.014], [1.843, 7.895, 26.98], [9.496, 2.644, 24.979], [5.652, 0.893, 25.46], [4.796, 0.922, 19.842], [5.257, 5.909, 21.111], [5.562, 0.949, 23.336], [10.902, 0.896, 25.463], [3.975, 2.165, 18.299], [7.6, 2.393, 17.954], [4.454, 9.781, 22.791], [7.093, 7.891, 26.986], [6.368, 4.294, 20.899], [7.637, 10.101, 20.549], [8.241, 9.644, 26.557], [4.312, 2.5, 22.934], [10.688, 0.935, 23.355], [3.511, 2.258, 15.51], [2.99, 6.143, 26.557], [6.768, 9.642, 25.172], [2.989, 2.644, 26.565], [9.528, 4.395, 26.934], [0.619, 4.029, 14.843], [1.836, 0.893, 26.989], [10.644, 2.54, 21.265], [5.15, 4.369, 23.237], [7.892, 3.699, 22.016], [10.808, 7.946, 23.282], [9.527, 0.892, 26.935], [2.436, 5.874, 22.147], [8.525, 8.672, 21.561], [1.458, 7.754, 21.677], [7.085, 0.893, 26.986], [1.497, 9.719, 17.507], [4.278, 0.896, 26.934], [1.84, 4.397, 26.992], [10.905, 7.896, 25.458], [9.277, 2.584, 22.802], [4.377, 6.364, 22.775], [10.904, 4.392, 25.466], [9.658, 7.498, 18.551], [9.495, 6.146, 24.974], [9.532, 7.897, 26.927], [4.248, 6.14, 24.974], [2.989, 9.647, 26.555], [4.245, 2.648, 24.98], [5.652, 4.389, 25.465], [10.637, 4.166, 23.271], [6.769, 6.139, 25.175], [1.224, 4.365, 21.679], [5.472, 7.989, 23.333], [9.434, 2.166, 18.954], [6.08, 2.764, 16.489], [4.11, 9.868, 18.466], [8.57, 0.578, 12.071], [3.183, 8.223, 22.395], [8.014, 0.646, 16.979], [2.971, 0.82, 23.347], [2.729, 8.807, 18.174], [3.132, 7.639, 17.059], [0.654, 2.516, 18.923], [8.09, 9.489, 18.706], [7.932, 9.886, 17.426], [1.404, 3.977, 19.532], [7.405, 4.036, 11.756], [5.743, 7.135, 15.215], [8.372, 4.209, 12.654], [6.772, 7.279, 16.541], [10.417, 1.395, 14.859], [7.834, 6.093, 20.186], [3.95, 4.585, 16.842], [8.904, 3.232, 16.354], [8.729, 3.19, 13.501], [10.66, 6.122, 20.826], [7.605, 8.896, 16.442], [1.002, 2.56, 17.28], [4.357, 2.964, 16.772], [9.849, 2.957, 14.939], [9.396, 6.161, 19.511], [1.534, 1.18, 19.538], [9.599, 4.787, 18.555], [6.821, 3.844, 19.043], [6.722, 1.146, 19.273], [2.136, 8.015, 19.635]]}, "run_times": ["melt and quench of 2 cells with the learned potential PET-MAD, 64 runs (176 atoms): 3,810 to 7,221 s each on 4 vCPUs (AMD EPYC).", "r²SCAN relaxation, 127 runs (176 atoms): 197 to 989 s each on 16 vCPUs (AMD EPYC, Intel Xeon).", "HSE06 single point, 3 runs (176 atoms): 1,290 to 1,454 s each on 16 vCPUs (AMD EPYC, Intel Xeon)."]}